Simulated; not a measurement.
{"formula": "Mg4CuZn2", "space_group": "R-3m", "property": "electric field gradients and quadrupole couplings", "method": {"name": "r²SCAN", "program": "dft", "known_error": "In our tests on 74 crystals, 83 quadrupole couplings of various elements lay typically 10% from the measured ones, and within 25% four times in five, though small ones can be far off."}, "notes": ["The gradients are for atoms at rest. Vzz is the tensor's principal value of largest size. A coupling is the size of eQVzz/h, for the isotope's tabulated quadrupole moment Q (Stone, IAEA, INDC(NDS)-0833, 2021). A site's number counts its element's sites in the structure's order."], "caution": "Some of these results are doubtful; see the notes after them.", "structure": {"cell": {"a": 4.511, "c": 21.965}, "sites": [["Mg", "6c", 0, 0, 0.1262], ["Mg", "6c", 0, 0, 0.3762], ["Cu", "3a", 0, 0, 0], ["Zn", "6c", 0, 0, 0.2528]], "relaxed_in": "r²SCAN", "starting_structure": "a calculated one from the Alexandria database"}, "values": {"sites": {"Mg1": {"Vzz_1e21_V_per_m2": -0.94, "asymmetry": 0.0, "isotope": "25Mg", "quadrupole_coupling_size_MHz": 4.54, "highest_NQR_line_MHz": 1.36}, "Mg2": {"Vzz_1e21_V_per_m2": 0.91, "asymmetry": 0.0, "isotope": "25Mg", "quadrupole_coupling_size_MHz": 4.39, "highest_NQR_line_MHz": 1.32}, "Cu": {"Vzz_1e21_V_per_m2": 0.36, "asymmetry": 0.0, "Vzz_axis": "along c (towards a neighbouring Mg)", "isotope": "63Cu", "quadrupole_coupling_size_MHz": 1.92, "highest_NQR_line_MHz": 0.958}, "Zn": {"Vzz_1e21_V_per_m2": -0.43, "asymmetry": 0.0, "isotope": "67Zn", "quadrupole_coupling_size_MHz": 1.26, "highest_NQR_line_MHz": 0.377}}}, "ground_state": {"method": "r²SCAN", "program": "dft", "energy_above_hull_meV_per_atom": 99, "magnetic_order": "none"}, "notes_on_the_results": {"notes": ["At Cu, a coarser mesh of k-points changes the gradient by 5%.", "By Löwdin's projections, Cu's d orbitals hold 9.86 electrons, and dxy + dx²−y² − (dxz + dyz)/2 − dz² is 0.00, with z along the axis of Vzz. These counts move charge from anions to cations, so they compare only between sites with like neighbours, and to about 0.03 electron. A positive imbalance makes Vzz more positive, but uneven p orbitals, which aren't counted, often outweigh it.", "At Mg1, Mg2 and Zn, a coarser mesh of k-points may change the gradient by up to a quarter, or by 0.04 × 10²¹ V/m² where it is small."]}, "run_times": {"this_property": ["r²SCAN single point with electric field gradients (7 atoms, 2,916 k-points): 11 s on 16 vCPUs (Intel Xeon).", "r²SCAN single point with electric field gradients (7 atoms, 1,372 k-points): 36 s on 4 vCPUs (Intel Xeon).", "r²SCAN single point (7 atoms, 864 k-points): 39 s on 4 vCPUs (Intel Xeon).", "Together these used 7.9 vCPU-minutes."]}}